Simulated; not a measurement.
{"formula": "MgPtO2", "space_group": "Cmmm", "property": "relaxed structure and formation energy", "method": {"name": "r²SCAN", "program": "dft", "known_error": "On oxides and halides in our tests, it missed measured formation enthalpies by 0.07 eV per atom and volumes by 1% on average. Its competing phases and elements may have used any of our builds. Put on one zero, their energies agreed within 0.13 meV per atom in nine of ten, but about one magnetic run in fifty ended in another state."}, "notes": ["A learned potential took the relaxation's first steps, and DFT finished it. No distortion of lower symmetry was looked for, except any that an order of spins or orbitals brings, so the crystal may be unstable against one.", "The values with spin–orbit coupling rest on a further run, with no atom moved and the spins started along c. All the others leave it out.", "The hull is built from a list of measured and predicted phases of these elements, in the same method. Most of those were relaxed by a learned potential and then loosely by DFT, which in a few left the potential's cell as it was.", "In our tests the cohesive energies of 22 transition metals missed by 0.4 eV per atom on average, and a compound carries its elements' errors in proportion.", "The states at the Fermi level are averaged over about 0.1 eV.", "A label such as Pt1 counts that element's sites, in the structure's order.", "The formation energy is relative to hcp Mg, fcc Pt and O₂ molecules.", "Our list of phases has no other structure of this formula, so none was compared.", "Without a U, r²SCAN can turn an insulating oxide or halide with moments into a metal.", "r²SCAN can give a metal moments that are too large, or that the real one lacks, and can choose the wrong order."], "caution": "Some of these results are doubtful; see the notes after them.", "structure": {"cell": {"a": 5.37, "b": 11.273, "c": 2.966}, "sites": [["Mg", "4e", 0.25, 0.25, 0], ["Pt", "2c", 0.5, 0, 0.5], ["Pt", "2d", 0, 0, 0.5], ["O", "4i", 0, 0.1176, 0], ["O", "4j", 0, 0.3186, 0.5]], "relaxed_in": "r²SCAN", "before_relaxation": {"source": "a calculated one from the Alexandria database", "space_group": "Cmmm", "cell": {"a": 5.444, "b": 11.348, "c": 3.02}, "sites": [["Mg", "4e", 0.25, 0.25, 0], ["Pt", "2c", 0.5, 0, 0.5], ["Pt", "2d", 0, 0, 0.5], ["O", "4i", 0, 0.117, 0], ["O", "4j", 0, 0.3174, 0.5]]}}, "values": {"formation_energy_eV_per_atom": -1.669, "energy_above_hull_meV_per_atom": 89, "cohesive_energy_eV_per_atom": 4.94, "band_gap_eV": 0.0, "states_at_fermi_level_per_eV_per_atom": 0.38, "unenhanced_sommerfeld_coefficient_mJ_per_K2_per_mol_of_atoms": 0.89, "density_g_per_cm3": 9.3, "volume_Å3_per_atom": 11.22, "magnetic_order": "ferromagnetic", "kind_of_order_is_decided_in_this_method": false, "net_moment_μB_per_formula_unit": 0.09, "formation_energy_with_spin_orbit_eV_per_atom": -1.677, "band_gap_with_spin_orbit_eV": 0.0, "states_at_fermi_level_with_spin_orbit_per_eV_per_atom": 0.35, "dimensions_of_bonding": 3, "is_polar": false, "nearest_neighbours_Å": {"Pt–O": 1.99, "Mg–O": 2.01}, "neighbours": {"Mg": "6 O (2 at 2.01 and 4 at 2.14 Å) [MgO₆ octahedron, angles 81 to 99°]", "Pt1": "2 O at 2.05 Å (180° apart) and 4 Pt (2 at 2.68 and 2 at 2.97 Å)", "Pt2": "4 O at 1.99 Å and 2 Pt at 2.68 Å [PtO₄ square, angles 84 to 96°]", "O1": "2 Pt at 1.99 Å and 2 Mg at 2.01 Å", "O2": "1 Pt at 2.05 Å and 4 Mg at 2.14 Å"}, "shortest_distances_of_other_pairs_Å": {"Mg–Mg": 2.68, "Mg–Pt": 3.46}, "lowest_mixture_of_other_formulas": [{"formula": "Mg6PtO8", "space_group": "Fm-3m", "share_of_atoms": 0.536, "formation_energy_eV_per_atom": -2.526, "structure_is_from": "our own calculations"}, {"formula": "MgPt3O6", "space_group": "Cmmm", "share_of_atoms": 0.357, "formation_energy_eV_per_atom": -1.134, "structure_is_from": "the Materials Project"}, {"formula": "Pt", "share_of_atoms": 0.107}], "energy_above_that_mixture_meV_per_atom": 89}, "notes_on_the_results": {"notes": ["Its moments are too faint for the states to be ranked, so the kind of order isn't decided.", "Through its 6 O, Mg shares faces with 2 Mg, edges with 2 Mg, and corners with 4 Mg (Mg–O–Mg 138°) and 8 Pt. Through its 2 O, Pt1 shares corners with 8 Mg. Through its 4 O, Pt2 shares edges with 2 Pt, and corners with 8 Mg.", "The moments vanish in a run with spin–orbit coupling, so the magnetic order that is given may exist only without it."]}, "run_times": {"relaxation_and_ground_state": ["The learned potential PET-MAD, first guess at the structure, which DFT may not use (8 atoms): 15 s on 4 vCPUs (AMD EPYC).", "r²SCAN single point, 9 runs: from 5 s (8 atoms, 224 k-points, light settings) to 15 s (16 atoms, 120 k-points, spin-polarised, light settings) on 4 vCPUs (AMD EPYC), summing to 1.7 min.", "r²SCAN single point, 2 runs (spin-polarised): 10 s (16 atoms, 144 k-points, light settings) and 12 s (8 atoms, 1,120 k-points) on 16 vCPUs (AMD EPYC).", "r²SCAN relaxation, 3 runs (8 atoms, spin-polarised, 6 steps): from 14 s (448 k-points) to 20 s (1,120 k-points) on 16 vCPUs, summing to 48 s.", "r²SCAN single point with band energies (8 atoms, 1,120 k-points, bands at 370 k-points, spin-polarised): 13 s on 16 vCPUs (AMD EPYC).", "r²SCAN single point with density of states (8 atoms, 256 k-points, 2,048-point k-mesh for the density of states, spin-polarised): 11 s on 16 vCPUs (AMD EPYC).", "r²SCAN+SOC single point with density of states (8 atoms, 256 k-points, 2,048-point k-mesh for the density of states): 25 s on 16 vCPUs (AMD EPYC).", "Together these used 39 vCPU-minutes."]}}